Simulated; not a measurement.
{"series": "A molecule parts over two of the surface's atoms (the etchant: HF; the proton's relay: none; the surface: bare monoclinic HfO₂(001); the atoms to which its halves are drawn: Hf and O; the earlier steps' gas: HF)", "what_changes": "the number of earlier steps on that atom", "about": "These values are gathered from the members' own records, and the series may have further members that aren't given here. A pair of members is compared in the methods that have both. The methods disagree on it if two put it in opposite orders, each by more than any stated margin, and it's otherwise too close to tell if one is within that margin. Signs are counted likewise. A percentage is null where the mean size is within the margin. Agreement between methods doesn't show that they're right.", "quantities": [{"quantity": "the largest rise on the whole way from the reactants to the products, any desorption included, in eV"}, {"quantity": "the reaction energy, in eV", "methods_and_checks": ["Plane-wave PAW DFT on slabs in the DFT code, with no zero-point terms. A learned potential proposed the structures, r²SCAN+rVV10 converged them, and any other method is a single point on those. This sort of step hasn't been checked against measurements. Where 17 saddles from the same search were set against experiments, mostly for small molecules on silicon and metals, r²SCAN+rVV10's energy from the gas was off by 0.38 eV on average (70% of their mean size), and too low in 16. RPBE has no dispersion term, so can put a state that dispersion binds, as it does a large adsorbed molecule, far too high. The methods' agreement is therefore also counted without it."], "agreement": {"margin": 0.03, "all methods but RPBE": {"on_each_pair's_order": {"agree": 6, "disagree": 0}}, "all methods": {"on_each_pair's_order": {"agree": 6, "disagree": 0}}, "HSE06-D3(BJ) against r²SCAN+rVV10": {"on_each_pair's_order": {"agree": 6, "disagree": 0}, "mean_difference": 0.138, "mean_absolute_difference_as_percent_of_the_mean_size": 6.1}, "rev-vdW-DF2 against r²SCAN+rVV10": {"on_each_pair's_order": {"agree": 6, "disagree": 0}, "mean_difference": 0.318, "mean_absolute_difference_as_percent_of_the_mean_size": 14.2}, "ωB97M-V against r²SCAN+rVV10": {"on_each_pair's_order": {"agree": 6, "disagree": 0}, "mean_difference": 0.0375, "mean_absolute_difference_as_percent_of_the_mean_size": 1.7}, "RPBE against r²SCAN+rVV10": {"on_each_pair's_order": {"agree": 6, "disagree": 0}, "mean_difference": 0.823, "mean_absolute_difference_as_percent_of_the_mean_size": 36.7}}}, {"quantity": "the adsorption energy, in eV", "methods_and_checks": ["Plane-wave PAW DFT on slabs in the DFT code, with no zero-point terms. A learned potential proposed the structures, r²SCAN+rVV10 converged them, and any other method is a single point on those. This sort of step hasn't been checked against measurements. Where 17 saddles from the same search were set against experiments, mostly for small molecules on silicon and metals, r²SCAN+rVV10's energy from the gas was off by 0.38 eV on average (70% of their mean size), and too low in 16. RPBE has no dispersion term, so can put a state that dispersion binds, as it does a large adsorbed molecule, far too high. The methods' agreement is therefore also counted without it."]}]}